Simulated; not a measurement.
{"formula": "Ti5Ru6Ga", "space_group": "Immm", "property": "optical response and colour of a metal", "method": {"name": "r²SCAN", "program": "dft", "known_error": "In our tests on 21 metals, its reflectance near 633 nm missed the measured one by 4 percentage points in the median, but by 19 to 28 in copper, TiN and AuAl₂, and in an earlier test by 38 in VN."}, "notes": ["The spectrum is that of independent particles, without local fields or spin–orbit coupling. The free electrons' damping isn't calculated, but taken as 0.1 eV. The transitions between bands are smeared by 0.1 eV, and their lifetimes, which would smooth peaks and dips, are left out.", "A reflectance is a flat surface's at normal incidence, and the colour is that of its mirror reflection in daylight. They and ε are means over polarisations. The film is free-standing and has that mean ε, and the sunlight is AM1.5G. The sphere is far smaller than the wavelength, and a value for a range is a mean over photon energy.", "The lowest plasmon is taken as the first energy at which ε₁ rises through zero with an ε₂ under 2, or under 5 if that zero is sharp. The strongest peak of energy loss can lie far higher. Over 8 eV ε₁ often grazes zero, so the plasmon can be many eV wide, and another zero could have counted. Its energy hasn't been tested against measurement."], "structure": {"cell": {"a": 4.316, "b": 6.12, "c": 12.939}, "sites": [["Ti", "2a", 0, 0, 0], ["Ti", "4i", 0, 0, 0.3393], ["Ti", "4j", 0.5, 0, 0.1684], ["Ru", "4h", 0, 0.2551, 0.5], ["Ru", "8l", 0, 0.248, 0.1683], ["Ga", "2d", 0.5, 0, 0.5]], "relaxed_in": "r²SCAN", "starting_structure": "a calculated one from the Alexandria database"}, "values": {"unscreened_plasma_energy_of_free_electrons_eV": 3.52, "least_unscreened_plasma_energy_over_polarisations_eV": 3.24, "polarisation_of_plasmon_and_onset": "along b", "lowest_plasmon_eV": 12.52, "interband_onset_eV": null, "reflectance_percent": {"450 nm": 60, "550 nm": 59, "633 nm": 57, "650 nm": 57}, "permittivity_at_633_nm": {"ε1": 21, "ε2": 32}, "interband_ε2": {"0.5 eV": 29, "0.75 eV": 18, "1 eV": 7.8, "1.25 eV": 11, "1.5 eV": 28, "2 eV": 32, "3 eV": 29, "5 eV": 13}, "colour_CIELAB": {"L*": 81, "a*": -2, "b*": -1, "C*": 2}, "sunlight_absorbed_by_an_opaque_piece_percent": 44, "daylight_through_a_10_nm_film_percent": 10, "width_of_hyperbolic_range_eV": 0.0, "absorption_of_a_small_sphere_in_water_um2_per_um3": {"400 to 700 nm": 6.5, "700 to 1350 nm": 1.8}, "mean_interband_ε2_from_800_to_2500_nm": 16}, "ground_state": {"method": "r²SCAN", "program": "dft", "energy_above_hull_meV_per_atom": 0, "magnetic_order": "none"}, "notes_on_the_results": {"notes": ["The free electrons' plasma energy is 3.52 eV (3.5 along a, 3.8 along b and 3.2 along c). The plasmon is given for light polarised along b, where the crystal conducts best. That polarisation's ε₁ first rises through zero at 0.74 eV, but with an ε₂ of 15 that is too damped to count as a plasmon. The lowest zero that is sharp, or has little loss, is the plasmon at 12.52 eV.", "Up to 8 eV, the mean ε₂ of the transitions between bands has a local peak of 39 at 2.4 eV. For light polarised along b, the ε₂ of the transitions between bands is already over 1 at 0.3 eV, the lowest energy that is looked at, so no onset is given. A clear window, in which it stays under 1 just above the plasmon, is looked for only where the plasmon lies under 5 eV.", "Between 0.5 and 5 eV, a small sphere of it in water absorbs with its most prominent peak at 0.78 eV, where its cross-section for each volume is 4.1 μm² per μm³ and ε is 3.3 + 13i for the polarisation that absorbs most. By 5 eV that cross-section has risen further, to 33. The sphere's plasmon needs ε₁ near −3.5 and a small ε₂.", "From 3.49 eV to 3.65 eV, ε₁ is negative for one polarisation and positive for another, and that is the widest of several such stretches. But to count as hyperbolic it has to be larger in size than ε₂ in both, and no such range is 0.05 eV wide. Within that stretch it comes nearest at 3.57 eV, where ε is −1.3 + 30i along a, 1.5 + 29i along b and −1.6 + 29i along c."]}, "run_times": {"this_property": ["r²SCAN single point with independent-particle optics (12 atoms, 360 k-points, 180-point k-mesh for the optics, 193 bands, k·p interpolation between the k-points): 3.3 min on 4 vCPUs (AMD EPYC)."]}}